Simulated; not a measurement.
{"formula": "V5Cr4Au", "space_group": "P4/mmm", "property": "orbital make-up of the electronic states", "method": {"name": "r²SCAN, with Löwdin's projections of the states", "program": "our DFT code", "known_error": "In our tests on 61 crystals, our DFT code and VASP agreed within 0.05 eV on a centre and 1 point on a share nine times in ten, but another choice of orbitals often changes a share by 10 to 60% of itself, and typically moves a centre by 0.1 eV, or by 0.3 for an early metal's d and 0.7 for a metal's p."}, "notes": ["Our DFT code projects the states on free atoms' orbitals, made orthogonal by Löwdin's method, and our own script averages over energy, so counts and shares are approximate.", "A shell's centre is the mean energy of the middle 80% of its filled states, over all its element's atoms, and its marks are the means around their 10% and 90% points. Its count includes its share of the bonds, so a formally empty shell has one too.", "Energies are from the Fermi level, and states are counted down to −12 eV, or −17 for V 3d and Cr 3d. A shell may have gaps between its marks, so its centre is a mean and needn't be a level. Weight in a distant band can pull a mark far out, and the centre too.", "Densities of states are of both spins, and are converged to about 5%, except beside narrow peaks and in dips. Those at the Fermi level are averaged over about 0.1 eV, so beside a steep edge they take in its tail.", "The rest of the states lies in shells that aren't named, such as most elements' outer s, or in no orbital, as between the atoms. Most metals' empty p shells aren't projected on, so their neighbours' counts and shares take in part of that weight.", "These states are calculated without spin–orbit coupling, which would split Au 5d.", "The remaining notes are on the crystal's structure and ground state.", "r²SCAN puts the magnetic metals Cr, Fe and Co too low in energy beside many of their compounds, so one that has been made can seem unstable, most of all where that element is among its competing phases.", "r²SCAN can give a metal moments that are too large, or that the real one lacks, and can choose the wrong order."], "values": {"filled_shells": {"V 3d": {"electrons_per_atom": 3.9, "centre_eV": -1.62, "lower_mark_eV": -3.5, "upper_mark_eV": -0.3}, "Cr 3d": {"electrons_per_atom": 5.2, "centre_eV": -1.68, "lower_mark_eV": -3.1, "upper_mark_eV": -0.5}, "Au 5d": {"electrons_per_atom": 9.6, "centre_eV": -5.58, "lower_mark_eV": -6.6, "upper_mark_eV": -3.5}}, "states_at_the_fermi_level_per_eV_per_atom": 0.81, "mean_states_per_eV_per_atom_in_ranges_from_the_fermi_level": {"−1.5 to 0 eV": 1.44, "−0.3 to 0 eV": 0.98, "0 to 0.3 eV": 0.67, "0 to 1.5 eV": 0.6}, "shares_at_the_fermi_level_percent": {"V 3d": 60, "Cr 3d": 23, "Au 5d": 2, "the rest": 16}, "states_at_the_fermi_level_per_eV_per_atom_of_its_element": {"V 3d": 0.97, "Cr 3d": 0.47, "Au 5d": 0.12}}, "structure": {"cell": {"a": 2.995, "c": 14.965}, "sites": [["V", "1a", 0, 0, 0], ["V", "2g", 0, 0, 0.1941], ["V", "2g", 0, 0, 0.3821], ["Cr", "2h", 0.5, 0.5, 0.0974], ["Cr", "2h", 0.5, 0.5, 0.2928], ["Au", "1d", 0.5, 0.5, 0.5]], "relaxed_in": "r²SCAN", "starting_structure": "a calculated one from the Alexandria database"}, "ground_state": {"method": "r²SCAN", "program": "our DFT code", "energy_above_hull_meV_per_atom": 67, "magnetic_order": "ferrimagnetic"}, "notes_on_the_results": {"notes": ["Within 1.5 eV of the Fermi level the density of states, per eV and atom and averaged over about 0.1 eV, is highest (1.88) at −1.00 eV. It stays above half of that from −2.93 to −0.08 eV, which reaches beyond those 1.5 eV. Within 1.5 eV of the Fermi level it is lowest (0.37) at +1.25 eV."]}, "run_times": {"this_property": ["Our DFT code, r²SCAN single point with density of states (10 atoms, 432 k-points, 2,420-point k-mesh for the density of states, spin-polarised): 42 s on 16 vCPUs (AMD EPYC)."]}}